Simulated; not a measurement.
{"formula": "BaPt4In6", "space_group": "P-6m2", "property": "orbital make-up of the electronic states", "method": {"name": "r²SCAN, with Löwdin's projections of the states", "program": "our DFT code", "known_error": "In our tests on 61 crystals, our DFT code and VASP agreed within 0.05 eV on a centre and 1 point on a share nine times in ten, but another choice of orbitals often changes a share by 10 to 60% of itself, and typically moves a centre by 0.1 eV, or by 0.3 for an early metal's d and 0.7 for a metal's p."}, "notes": ["Our DFT code projects the states on free atoms' orbitals, made orthogonal by Löwdin's method, and our own script averages over energy, so counts and shares are approximate.", "A shell's centre is the mean energy of the middle 80% of its filled states, over all its element's atoms, and its marks are the means around their 10% and 90% points. Its count includes its share of the bonds, so a formally empty shell has one too.", "Energies are from the Fermi level, and states are counted down to −12 eV, or −17 for Ba 5p, In 5s and In 5p. A shell may have gaps between its marks, so its centre is a mean and needn't be a level. Weight in a distant band can pull a mark far out, and the centre too.", "Densities of states are of both spins, and are converged to about 5%, except beside narrow peaks and in dips. Those at the Fermi level are averaged over about 0.1 eV, so beside a steep edge they take in its tail.", "The rest of the states lies in shells that aren't named, such as most elements' outer s, or in no orbital, as between the atoms. Most metals' empty p shells aren't projected on, so their neighbours' counts and shares take in part of that weight.", "The empty d shell of Ba is projected on for the shares, and not for the counts.", "The d shell of Ba is wide enough to take in part of the neighbours' states, so its weight at the Fermi level can be too high.", "These states are calculated without spin–orbit coupling, which would split Ba 5p, In 5p and Pt 5d."], "values": {"filled_shells": {"Ba 5p": {"electrons_per_atom": 5.9, "centre_eV": -13.58, "lower_mark_eV": -13.7, "upper_mark_eV": -12.6}, "Pt 5d": {"electrons_per_atom": 9.1, "centre_eV": -3.3, "lower_mark_eV": -4.9, "upper_mark_eV": -1.9}, "In 5s": {"electrons_per_atom": 1.1, "centre_eV": -5.81, "lower_mark_eV": -9.0, "upper_mark_eV": -1.4}, "In 5p": {"electrons_per_atom": 2.1, "centre_eV": -3.63, "lower_mark_eV": -8.0, "upper_mark_eV": -0.6}}, "states_at_the_fermi_level_per_eV_per_atom": 0.34, "mean_states_per_eV_per_atom_in_ranges_from_the_fermi_level": {"−1.5 to 0 eV": 0.38, "−0.3 to 0 eV": 0.32, "0 to 0.3 eV": 0.37, "0 to 1.5 eV": 0.31}, "shares_at_the_fermi_level_percent": {"In 5p": 43, "Pt 5d": 27, "In 5s": 13, "Ba 5d": 9, "the rest": 9}, "states_at_the_fermi_level_per_eV_per_atom_of_its_element": {"Ba 5d": 0.33, "Pt 5d": 0.25, "In 5s": 0.08, "In 5p": 0.27}}, "structure": {"cell": {"a": 7.855, "c": 4.429}, "sites": [["Ba", "1a", 0, 0, 0], ["Pt", "1c", "1/3", "2/3", 0], ["Pt", "3k", 0.7899, 0.2101, 0.5], ["In", "3j", 0.534, 0.466, 0], ["In", "3k", 0.197, 0.803, 0.5]], "relaxed_in": "r²SCAN", "starting_structure": "a calculated one from the Alexandria database"}, "ground_state": {"method": "r²SCAN", "program": "our DFT code", "energy_above_hull_meV_per_atom": 0, "magnetic_order": "none"}, "notes_on_the_results": {"notes": ["Within 1.5 eV of the Fermi level the density of states, per eV and atom and averaged over about 0.1 eV, is highest (0.44) at the lower end of that range. Within 1.5 eV of the Fermi level it is lowest (0.24) at +1.10 eV."]}, "run_times": {"this_property": ["Our DFT code, r²SCAN single point with density of states, 2 runs (11 atoms, 200 k-points, 1,500-point k-mesh for the density of states): 24 to 29 s each on 16 vCPUs (AMD EPYC).", "Of these, the runs added for the analysis of the shells (methods run: r²SCAN) used 7.7 vCPU-minutes.", "Of these, the runs added for the analysis of the Fermi level (methods run: r²SCAN) used 6.4 vCPU-minutes.", "A calculation may also rest on runs that weren't added for it."]}}